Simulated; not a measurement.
{"formula": "CsNaSnO3", "space_group": "Cmcm", "property": "effective masses", "method": {"name": "r²SCAN without spin–orbit coupling or phonons, as the bare bands' conductivity masses, averaged over each edge's carriers at 300 K", "program": "The DFT code and BoltzTraP2 26.3.1", "known_error": "In our tests against HSE06 with spin–orbit coupling, r²SCAN's mean masses were 8% off for the electrons of 12 semiconductors and 13% off for the holes of nine, which were mostly too light."}, "notes": ["A carrier's mass is the harmonic mean over directions.", "The distance to the next band is the least at one k-point, among the states within 0.1 eV of the edge.", "Spin–orbit coupling on its heavy atoms can change the masses markedly.", "Coordinates of k are in the reciprocal axes of the conventional cell.", "The remaining notes are on the crystal's structure and ground state.", "The gap in r²SCAN is typically 20 to 30% too narrow, by our tests."], "caution": "Some of these results are doubtful; see the notes after them.", "structure": {"cell": {"a": 6.118, "b": 11.572, "c": 5.837}, "sites": [["Cs", "4c", 0, 0.2311, 0.25], ["Na", "4c", 0, 0.9217, 0.25], ["Sn", "4c", 0, 0.5541, 0.25], ["O", "4c", 0, 0.7212, 0.25], ["O", "8e", 0.2811, 0, 0]], "relaxed_in": "r²SCAN", "starting_structure": "a calculated one from the Open Quantum Materials Database"}, "values": {"electron_mass_mₑ": 0.4, "electron_masses_by_direction_mₑ": {"along c": 0.33, "along b": 0.42, "along a": 0.48}, "electron_density_of_states_mass_mₑ": 0.4, "effective_density_of_conduction_states_at_300_K_per_cm3": 6.3e+18, "conduction_bottom_at": "Γ", "distance_to_the_next_conduction_band_eV": 2.67, "hole_mass_mₑ": 2.0, "hole_masses_by_direction_mₑ": {"along c": 0.82, "along a": 3.9, "along b": 29}, "hole_density_of_states_mass_mₑ": 7.8, "effective_density_of_valence_states_at_300_K_per_cm3": 5.5e+20, "valence_top_at": "zone-boundary point k = (0, 1, 0)", "distance_to_the_next_valence_band_eV": 0.0}, "ground_state": {"method": "r²SCAN", "program": "dft", "energy_above_hull_meV_per_atom": 48, "magnetic_order": "none"}, "notes_on_the_results": {"notes": ["With spin–orbit coupling the valence top is at Γ, so the holes' masses may differ from these.", "The remaining notes are on the crystal's structure and ground state.", "The crystal's relaxation began in space group C2/c with 12 atoms in the primitive cell, and ended within 0.03 Å of the higher symmetry of space group Cmcm."]}, "run_times": {"this_property": ["r²SCAN single point with band energies, 5 runs (12 atoms, 48 k-points): from 9 s (bands at 84 k-points) to 47 s (bands at 320 k-points) on 16 vCPUs (Intel Xeon), summing to 1.7 min.", "r²SCAN single point with band energies, 2 runs (12 atoms, 48 k-points): 10 s (bands at 28 k-points) and 10 s (bands at 1 k-point) on 4 vCPUs.", "BoltzTraP2, band interpolation and Boltzmann transport (12 atoms, 5 bands, 632 irreducible k-points): 20 s on 32 vCPUs (AMD EPYC).", "Together these used 40 vCPU-minutes."]}}